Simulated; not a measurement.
{"formula": "FeNi", "space_group": "Cm", "property": "Bader charges", "method": {"name": "r²SCAN, with Bader's analysis of the density", "program": "our DFT code", "known_error": "In our tests on over 100 crystals, our DFT code's and VASP's mean charges of an element differed by 0.01 e in the median, and by about 0.3 e at most, in perchlorates, where our DFT code's match a calculation with all the electrons."}, "notes": ["Sites are numbered by element in the order of the structure's list, and are given only where an element's atoms differ by 0.05 e or more.", "A Bader charge is not an oxidation state: in a salt it's usually smaller, and in an alloy it also counts how the atoms share the space.", "Our own script averages the atoms' charges, and gives any maximum of the density on a bond between two like atoms of a non-metal or metalloid to those atoms.", "Electrons between the atoms, as in an electride, count as an atom's unless the density has a maximum there.", "The remaining notes are on the crystal's structure and ground state.", "r²SCAN puts the magnetic metals Cr, Fe and Co too low in energy beside many of their compounds, so one that has been made can seem unstable, most of all where that element is among its competing phases.", "r²SCAN can give a metal moments that are too large, or that the real one lacks, and can choose the wrong order."], "caution": "The crystal's structure or ground state is in some doubt; see the notes after the results.", "values": {"mean_charges_e": {"Fe": 0.28, "Ni": -0.28}, "charges_of_unlike_sites_e": {"Fe1": 0.31, "Fe2": 0.28, "Fe3": 0.23, "Ni1": -0.22, "Ni2": -0.31, "Ni3": -0.29}, "mean_basin_volumes_Å3": {"Fe": 10.9, "Ni": 11.6}}, "structure": {"cell": {"a": 9.415, "b": 2.54, "c": 5.909, "beta": 106.93}, "sites": [["Fe", "2a", 0, 0, 0], ["Fe", "2a", 0.0505, 0, 0.5875], ["Fe", "2a", 0.3688, 0, 0.2666], ["Ni", "2a", 0.3337, 0, 0.6665], ["Ni", "2a", 0.6601, 0, 0.3279], ["Ni", "2a", 0.7146, 0, 0.9265]], "relaxed_in": "r²SCAN", "starting_structure": "a calculated one from the Alexandria database"}, "ground_state": {"method": "r²SCAN", "program": "our DFT code", "energy_above_hull_meV_per_atom": 76, "magnetic_order": "ferromagnetic"}, "notes_on_the_results": {"notes": ["The remaining notes are on the crystal's structure and ground state.", "The crystal lies 76 meV per atom above another structure of this formula, a measured one (COD 9010017) in space group P4/mmm."]}, "run_times": {"this_property": ["Our DFT code, r²SCAN single point with Bader charges (6 atoms, 1,536 k-points, spin-polarised): 1.9 min on 16 vCPUs (Intel Xeon)."]}}